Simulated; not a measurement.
{"molecule": "ZrCl2(OH)2", "what": "How dichlorodihydroxozirconium ionises, takes up an electron and breaks into ions, in the gas", "formula": "H2Cl2O2Zr", "ligands": {"OH": "hydroxo"}, "about": "Each species is calculated as one molecule in vacuum, in its lowest form found. Molecules are chosen to fill series, and some have never been made.", "series": ["The ions of MCl2(OH)2, in the gas", "The ions of Zr(OH)2X2, in the gas", "The ions of ZrCl2X2, in the gas", "The ions of ZrClₙ(OH)2, in the gas", "The ions of ZrCl₄₋ₙ(OH)ₙ, in the gas", "The ions of ZrCl2(OH)ₙ, in the gas", "Ions by the loss of Cl from MCl2(OH)2, in the gas", "Ions by the loss of X from Zr(OH)2X2, in the gas", "Ions by the loss of Cl from ZrCl2X2, in the gas", "Ions by the loss of Cl from ZrCl₄₋ₙ(OH)ₙ, in the gas", "Ions by the loss of Cl from ZrCl2(OH)ₙ, in the gas", "Ions by the loss of OH from MCl2(OH)2, in the gas", "Ions by the loss of OH from Zr(OH)2X2, in the gas", "Ions by the loss of X from ZrCl2X2, in the gas", "Ions by the loss of OH from ZrClₙ(OH)2, in the gas", "Ions by the loss of OH from ZrCl₄₋ₙ(OH)ₙ, in the gas"], "method": {"program": "PySCF 2.15.1, with density fitting. Our own code converges most of its orbitals, by direct minimisation, moves the atoms, and does some of its sums in a faster order.", "structures": "Relaxed in ωB97X-D3(BJ) and def2-TZVP (def2-SVP on C and H past 12 atoms), with core potentials beyond Kr, and with diffuse s and p functions for an anion. Differences of its forces gave the harmonic vibrations. Hirshfeld's charges and spins rest on spherical, spin-restricted Hartree–Fock atoms in their ground configurations, with fractional fillings.", "search": "A neutral's shapes, conformers and spins were searched with the learned potential OrbMol-v2, and then with DFT. Each ion was relaxed in its likely spins, first in def2-SVP, from the neutral's structure, from forms that the potential proposed and, with up to 8 atoms, from stretched and bent ones. It's the lowest form that any start reached, even if its bonds changed. Other isomers weren't searched for, and may lie lower.", "energies": "Differences of single points on those structures, with all electrons and scalar relativity (X2C), in x2c-TZVPPall with diffuse s, p and d functions (on H, x2c-TZVPall with a diffuse s). Each electronic state is the lowest found in ωB97X-D3(BJ), and the other methods start from it. Open shells are unrestricted, and so is a singlet where that was found to lower it. The main method is ωB97M-V, whose VV10 term is added after convergence, and B2GP-PLYP is a double hybrid. Each species has the spin that is lowest in ωB97M-V, unless all three other functionals put another lower. PBE0, and r²SCAN more so, tend to spread a hole or an extra electron too widely, which makes such ions too stable. An anion counts only if it holds its electron, in ωB97M-V and at its own structure, since the energy of one that doesn't depends on the basis.", "CCSD(T)": "On BHandHLYP's determinant of the same state, in x2c-QZVPPall with diffuse s to f functions (on H, x2c-TZVPPall with diffuse s and p). The empty orbitals are cut to the natural ones with fillings over about 10⁻⁴, and MP2 adds the rest. The valence is correlated, with the outer core of groups 1 to 12 and the filled d shell of groups 13 and 14. It isn't extrapolated to a complete basis.", "shared_terms": "Every method's value includes the same spin–orbit shift, from two-component X2C with Boettger's screening, in a split-valence basis, with 30% exact and 70% non-collinear Slater exchange, whose spin part is scaled where a transition metal's spin would otherwise change. In tests that scaling itself lowered a state by up to 0.14 eV (2% of an ionisation energy), and which states had it isn't recorded. The shift can also miss much of a degenerate level's lowering, which matters most in small radicals of heavy metals. Adiabatic values and thresholds are for 0 K, with the same unscaled zero-point energies. Vertical ones have none. An affinity is positive where the anion lies below the neutral.", "neutrals_whose_search_was_refined_in_PBE0-D3(BJ)_in_dft": ["ZrCl2(OH)2", "ZrCl(OH)2", "ZrCl2(OH)", "OH"]}, "checks_against_measurements": ["On 24 measured vertical ionisation energies of transition metals' compounds (d⁰ and d¹⁰ halides and oxides, metallocenes and two carbonyls), ωB97M-V is off by a mean of 0.22 eV (2.3%), which passes the limit of 5% that was set beforehand, as do its trends. It had no case like this one, so this counts as unchecked.", "On 23 measured adiabatic ionisation energies of transition metals' compounds (small oxides, carbonyls, Cp compounds and three monofluorides), ωB97M-V is off by a mean of 0.22 eV (2.9%), which passes the limit of 5% that was set beforehand, as do its trends. It had no case like this one, so this counts as unchecked.", "On 36 measured adiabatic electron affinities of transition metals' compounds (mostly oxides and carbonyls, with only two halides), ωB97M-V is off by a mean of 0.20 eV (9.8%), which passes the limit of 12% that was set beforehand, as do its trends. It had no case like this one, so this counts as unchecked.", "On 14 measured vertical detachment energies (two thirds of them of metal halides' closed-shell anions), ωB97M-V is off by a mean of 0.13 eV (2.7%), but that is too few to judge. It gave no value for 1 more. Its mean signed error is -2.0%, and its largest is 0.22 eV. Its differences between related molecules are 17% off, and 5 of the 5 that are clearly not zero have the right sign. The other methods' mean errors are PBE0-D3(BJ) 11.1% on 14, r²SCAN-D4 15.0% on 14, B2GP-PLYP-D3(BJ) 5.4% on 14, CCSD(T) 1.2% on 14.", "On 16 measured thresholds of dissociative ionisation (of halomethanes, three hydrides and three carbonyls), ωB97M-V is off by a mean of 0.25 eV (2.1%), which passes the limit of 3% that was set beforehand, as do its trends. It had no case like this one, so this counts as unchecked.", "Vertical affinities and the other thresholds have no check of their own."], "check_of_the_search": "120 of these molecules, of up to 25 atoms, were drawn at random and calculated again from other starts, with twice the search. Of 63 main-group ones, 59 kept their ionisation energies and adiabatic affinity within 0.05 eV (about 0.5% of an ionisation energy), and in 1 a value changed by over 0.2 eV or only one search found the ion. Of 57 with a transition metal, 54 kept their ionisation energies and adiabatic affinity within 0.05 eV (about 0.5% of an ionisation energy), and in none a value changed by over 0.2 eV or only one search found the ion.", "check_in_a_second_code": "Psi4 1.11 repeated ωB97M-V's single points for 56 small molecules drawn at random, from its own first guess and with no search for the electronic state. Of 99 adiabatic ionisation energies and affinities, 88 agree within 0.02 eV (about 0.2% of an ionisation energy, or 1% of an affinity), and 9 differ by over 0.1 eV. In 8 of those Psi4's total energies are the higher, as they would be if it stopped in a higher state. The median difference is 0.3 meV. ", "ionisation": {"vertical_ionisation_energy": {"eV": {"ωB97M-V": 11.33, "PBE0-D3(BJ)": 10.92, "r²SCAN-D4": 10.64, "B2GP-PLYP-D3(BJ)": 11.2, "CCSD(T)": 11.38}, "agreement": "They agree on its sign, and span 0.74 eV (7% of ωB97M-V's).", "of_which_eV": {"spin–orbit": -0.02}}, "adiabatic_ionisation_energy": {"eV": {"ωB97M-V": 10.52, "PBE0-D3(BJ)": 10.35, "r²SCAN-D4": 10.32, "B2GP-PLYP-D3(BJ)": 10.53, "CCSD(T)": 10.65}, "agreement": "They agree on its sign, and span 0.33 eV (3% of ωB97M-V's).", "of_which_eV": {"zero-point": 0.03, "spin–orbit": 0.0}}, "the_ion's_relaxation_from_the_neutral's_structure_in_ωB97M-V_eV": -0.86, "the_orbital_that_is_emptied_in_ωB97M-V": {"percent_on": {"Cl 3p": 94, "O 2p": 5}, "rms_radius_Å": 2.2, "without_that_electron_it_is_a": "doublet"}}, "attachment": {"adiabatic_electron_affinity": {"eV": {"ωB97M-V": 0.52, "PBE0-D3(BJ)": 0.49, "r²SCAN-D4": 0.51, "B2GP-PLYP-D3(BJ)": 0.43, "CCSD(T)": 0.47}, "agreement": "They agree on its sign, and span 0.09 eV (17% of ωB97M-V's).", "of_which_eV": {"zero-point": 0.02, "spin–orbit": 0.0}}, "anion's_vertical_detachment_energy": {"eV": {"ωB97M-V": 1.69, "PBE0-D3(BJ)": 1.67, "r²SCAN-D4": 1.62, "B2GP-PLYP-D3(BJ)": 1.61, "CCSD(T)": 1.67}, "agreement": "They agree on its sign, and span 0.08 eV (5% of ωB97M-V's).", "of_which_eV": {"spin–orbit": 0.0}}, "the_extra_electron's_orbital_in_the_relaxed_anion_in_ωB97M-V": {"percent_on": {"Zr 4d": 65, "Zr 5s": 21, "Cl 3p": 6, "beyond the free atoms' filled and partly filled shells": 5}, "rms_radius_Å": 1.7, "without_that_electron_it_is_a": "singlet"}, "notes": ["At the neutral's structure, ZrCl2(OH)2⁻ isn't bound in these calculations, so no vertical affinity is given.", "With its dipole of 3.9 D in ωB97M-V, the neutral may hold an electron very weakly at its own structure, farther out than these bases reach."]}, "breaking": {"a_threshold_is": "The least energy that an electron has to bring, for two parts at rest in their lowest forms. An ion can appear later than that, since no barrier or rate of breaking is calculated, and attachment happens only at the molecule's resonances, which aren't calculated either. A negative threshold means that the step gives out energy. To break a bond into neutrals or an ion pair, an electron usually has to excite the molecule first, which can take several eV more than the energy given. Only the breaks that are listed were calculated, and another, such as one within a ligand or the loss of H2 or HX, may need less.", "breaks": [{"parts": [{"species": "ZrCl(OH)2", "name": "chlorodihydroxozirconium", "spins": {"ZrCl(OH)2": "doublet", "ZrCl(OH)2⁺": "singlet", "ZrCl(OH)2⁻": "singlet"}, "in_ωB97M-V_eV": {"adiabatic ionisation energy": 6.87, "adiabatic electron affinity": 0.59}}, {"species": "Cl", "name": "chlorine atom", "spins": {"Cl": "doublet", "Cl⁺": "triplet", "Cl⁻": "singlet"}, "in_ωB97M-V_eV": {"adiabatic ionisation energy": 12.99, "adiabatic electron affinity": 3.59}}], "thresholds": [{"bond dissociation energy at 0 K": "ZrCl2(OH)2 → ZrCl(OH)2 + Cl", "eV": {"ωB97M-V": 5.05, "PBE0-D3(BJ)": 5.01, "r²SCAN-D4": 5.07, "B2GP-PLYP-D3(BJ)": 5.08, "CCSD(T)": 5.04}, "agreement": "They agree on its sign, and span 0.07 eV (1% of ωB97M-V's).", "of_which_eV": {"zero-point": -0.03, "spin–orbit": -0.04}}, {"dissociative ionisation": "e⁻ + ZrCl2(OH)2 → ZrCl(OH)2⁺ + Cl + 2 e⁻", "eV": {"ωB97M-V": 11.92, "PBE0-D3(BJ)": 11.86, "r²SCAN-D4": 11.91, "B2GP-PLYP-D3(BJ)": 11.95, "CCSD(T)": 11.96}, "agreement": "They agree on its sign, and span 0.10 eV (1% of ωB97M-V's).", "of_which_eV": {"zero-point": 0.0, "spin–orbit": -0.04}, "dissociation_energy_of_ZrCl2(OH)2⁺_into_these_in_ωB97M-V_eV": 1.4}, {"dissociative ionisation": "e⁻ + ZrCl2(OH)2 → ZrCl(OH)2 + Cl⁺ + 2 e⁻", "eV": {"ωB97M-V": 18.04, "PBE0-D3(BJ)": 17.99, "r²SCAN-D4": 18.1, "B2GP-PLYP-D3(BJ)": 17.96, "CCSD(T)": 17.94}, "agreement": "They agree on its sign, and span 0.16 eV (1% of ωB97M-V's).", "of_which_eV": {"zero-point": -0.03, "spin–orbit": -0.01}, "dissociation_energy_of_ZrCl2(OH)2⁺_into_these_in_ωB97M-V_eV": 7.51}, {"dissociative attachment": "e⁻ + ZrCl2(OH)2 → ZrCl(OH)2⁻ + Cl", "eV": {"ωB97M-V": 4.45, "PBE0-D3(BJ)": 4.48, "r²SCAN-D4": 4.58, "B2GP-PLYP-D3(BJ)": 4.45, "CCSD(T)": 4.32}, "agreement": "They agree on its sign, and span 0.26 eV (6% of ωB97M-V's).", "of_which_eV": {"zero-point": -0.09, "spin–orbit": -0.04}, "dissociation_energy_of_ZrCl2(OH)2⁻_into_these_in_ωB97M-V_eV": 4.97}, {"dissociative attachment": "e⁻ + ZrCl2(OH)2 → ZrCl(OH)2 + Cl⁻", "eV": {"ωB97M-V": 1.46, "PBE0-D3(BJ)": 1.49, "r²SCAN-D4": 1.5, "B2GP-PLYP-D3(BJ)": 1.57, "CCSD(T)": 1.52}, "agreement": "They agree on its sign, and span 0.11 eV (8% of ωB97M-V's).", "of_which_eV": {"zero-point": -0.03, "spin–orbit": 0.0}, "dissociation_energy_of_ZrCl2(OH)2⁻_into_these_in_ωB97M-V_eV": 1.98}, {"ion pair": "e⁻ + ZrCl2(OH)2 → ZrCl(OH)2⁺ + Cl⁻ + e⁻", "eV": {"ωB97M-V": 8.34, "PBE0-D3(BJ)": 8.34, "r²SCAN-D4": 8.34, "B2GP-PLYP-D3(BJ)": 8.45, "CCSD(T)": 8.44}, "agreement": "They agree on its sign, and span 0.11 eV (1% of ωB97M-V's).", "of_which_eV": {"zero-point": 0.0, "spin–orbit": 0.0}}]}, {"parts": [{"species": "ZrCl2(OH)", "name": "dichloro(hydroxo)zirconium", "spins": {"ZrCl2(OH)": "doublet", "ZrCl2(OH)⁺": "singlet", "ZrCl2(OH)⁻": "singlet"}, "in_ωB97M-V_eV": {"adiabatic ionisation energy": 7.4, "adiabatic electron affinity": 1.0}}, {"species": "OH", "name": "hydroxyl radical", "spins": {"OH": "doublet", "OH⁺": "triplet", "OH⁻": "singlet"}, "in_ωB97M-V_eV": {"adiabatic ionisation energy": 12.98, "adiabatic electron affinity": 1.7}}], "thresholds": [{"bond dissociation energy at 0 K": "ZrCl2(OH)2 → ZrCl2(OH) + OH", "eV": {"ωB97M-V": 5.37, "PBE0-D3(BJ)": 5.25, "r²SCAN-D4": 5.28, "B2GP-PLYP-D3(BJ)": 5.42, "CCSD(T)": 5.44}, "agreement": "They agree on its sign, and span 0.19 eV (4% of ωB97M-V's).", "of_which_eV": {"zero-point": -0.11, "spin–orbit": 0.0}}, {"dissociative ionisation": "e⁻ + ZrCl2(OH)2 → ZrCl2(OH)⁺ + OH + 2 e⁻", "eV": {"ωB97M-V": 12.78, "PBE0-D3(BJ)": 12.6, "r²SCAN-D4": 12.61, "B2GP-PLYP-D3(BJ)": 12.8, "CCSD(T)": 12.86}, "agreement": "They agree on its sign, and span 0.26 eV (2% of ωB97M-V's).", "of_which_eV": {"zero-point": -0.08, "spin–orbit": 0.0}, "dissociation_energy_of_ZrCl2(OH)2⁺_into_these_in_ωB97M-V_eV": 2.26}, {"dissociative ionisation": "e⁻ + ZrCl2(OH)2 → ZrCl2(OH) + OH⁺ + 2 e⁻", "eV": {"ωB97M-V": 18.35, "PBE0-D3(BJ)": 18.2, "r²SCAN-D4": 18.28, "B2GP-PLYP-D3(BJ)": 18.35, "CCSD(T)": 18.36}, "agreement": "They agree on its sign, and span 0.16 eV (1% of ωB97M-V's).", "of_which_eV": {"zero-point": -0.15, "spin–orbit": 0.0}, "dissociation_energy_of_ZrCl2(OH)2⁺_into_these_in_ωB97M-V_eV": 7.83}, {"dissociative attachment": "e⁻ + ZrCl2(OH)2 → ZrCl2(OH)⁻ + OH", "eV": {"ωB97M-V": 4.37, "PBE0-D3(BJ)": 4.38, "r²SCAN-D4": 4.47, "B2GP-PLYP-D3(BJ)": 4.44, "CCSD(T)": 4.35}, "agreement": "They agree on its sign, and span 0.12 eV (3% of ωB97M-V's).", "of_which_eV": {"zero-point": -0.14, "spin–orbit": 0.0}, "dissociation_energy_of_ZrCl2(OH)2⁻_into_these_in_ωB97M-V_eV": 4.89}, {"dissociative attachment": "e⁻ + ZrCl2(OH)2 → ZrCl2(OH) + OH⁻", "eV": {"ωB97M-V": 3.67, "PBE0-D3(BJ)": 3.67, "r²SCAN-D4": 3.67, "B2GP-PLYP-D3(BJ)": 3.68, "CCSD(T)": 3.66}, "agreement": "They agree on its sign, and span 0.02 eV (1% of ωB97M-V's).", "of_which_eV": {"zero-point": -0.11, "spin–orbit": 0.0}, "dissociation_energy_of_ZrCl2(OH)2⁻_into_these_in_ωB97M-V_eV": 4.19}, {"ion pair": "e⁻ + ZrCl2(OH)2 → ZrCl2(OH)⁺ + OH⁻ + e⁻", "eV": {"ωB97M-V": 11.07, "PBE0-D3(BJ)": 11.03, "r²SCAN-D4": 11.0, "B2GP-PLYP-D3(BJ)": 11.06, "CCSD(T)": 11.08}, "agreement": "They agree on its sign, and span 0.08 eV (1% of ωB97M-V's).", "of_which_eV": {"zero-point": -0.08, "spin–orbit": 0.0}}]}], "notes": ["In ωB97M-V the lowest dissociative ionisation here is e⁻ + ZrCl2(OH)2 → ZrCl(OH)2⁺ + Cl + 2 e⁻, at 11.92 eV. It's the lowest in the other methods too.", "In ωB97M-V the lowest dissociative attachment here is e⁻ + ZrCl2(OH)2 → ZrCl(OH)2 + Cl⁻, at 1.46 eV. It's the lowest in the other methods too."]}, "structures": [{"species": "ZrCl2(OH)2", "spin": "singlet", "in_ωB97X-D3(BJ)": {"parts": [{"part": "Zr", "count": 1, "Hirshfeld_charge_e": 0.77}, {"part": "Cl", "count": 2, "distances_Å": {"Zr–Cl": 2.355}, "Hirshfeld_charge_e": -0.22}, {"part": "OH", "count": 2, "distances_Å": {"Zr–O": 1.898}, "Hirshfeld_charge_e": -0.17}], "angles_degrees": {"Cl–Zr–Cl": [110], "Cl–Zr–O": [109], "O–Zr–O": [111]}, "zero_point_energy_eV": 0.742, "harmonic_wavenumbers_cm⁻¹": "98 119 140 147 157 173 245 281 288 396 422 739 750 4003 4007", "atoms_Å": "Zr 0.000 0.000 0.000; Cl 2.283 -0.576 -0.057; Cl -0.373 1.963 -1.248; O -0.516 0.305 1.801; H -0.856 0.362 2.689; O -1.015 -1.414 -0.755; H -1.583 -2.132 -1.022"}}, {"species": "ZrCl2(OH)2⁺", "spin": "doublet", "⟨S²⟩_in_ωB97M-V": 0.76, "starts_relaxed": {"by the learned potential": 28, "by DFT": 8}, "in_ωB97X-D3(BJ)": {"parts": [{"part": "Zr", "count": 1, "Hirshfeld_charge_e": 1.01, "Hirshfeld_spin": 0.0}, {"part": "Cl", "count": 2, "distances_Å": {"Zr–Cl": 2.438}, "Hirshfeld_charge_e": 0.08, "Hirshfeld_spin": 0.5}, {"part": "OH", "count": 2, "distances_Å": {"Zr–O": 1.864}, "Hirshfeld_charge_e": -0.09, "Hirshfeld_spin": 0.0}], "angles_degrees": {"Cl–Zr–Cl": [66], "Cl–Zr–O": [116], "O–Zr–O": [116]}, "zero_point_energy_eV": 0.773, "harmonic_wavenumbers_cm⁻¹": "81 94 109 165 208 288 328 390 427 480 492 806 808 3894 3902", "atoms_Å": "Zr 0.000 0.000 0.000; Cl 2.346 0.130 -0.650; Cl 0.557 1.978 -1.313; O -0.371 0.291 1.804; H -0.666 0.334 2.718; O -1.019 -1.304 -0.859; H -1.614 -1.993 -1.168"}}, {"species": "ZrCl2(OH)2⁻", "spin": "doublet", "⟨S²⟩_in_ωB97M-V": 0.75, "starts_relaxed": {"by the learned potential": 28, "by DFT": 9}, "in_ωB97X-D3(BJ)": {"parts": [{"part": "Zr", "count": 1, "Hirshfeld_charge_e": 0.4, "Hirshfeld_spin": 0.87}, {"part": "Cl", "count": 2, "distances_Å": {"Zr–Cl": 2.493}, "Hirshfeld_charge_e": -0.41, "Hirshfeld_spin": 0.04}, {"part": "OH", "count": 2, "distances_Å": {"Zr–O": 1.996}, "Hirshfeld_charge_e": -0.29, "Hirshfeld_spin": 0.02}], "angles_degrees": {"Cl–Zr–Cl": [92], "Cl–Zr–O": [94, 96, 143, 144], "O–Zr–O": [101]}, "zero_point_energy_eV": 0.719, "harmonic_wavenumbers_cm⁻¹": "56 69 109 111 157 250 261 290 313 397 435 597 612 3965 3977", "atoms_Å": "Zr 0.000 0.000 0.000; Cl -0.378 -2.460 0.144; Cl 0.230 -0.113 -2.478; O 1.053 0.090 1.693; H 1.651 -0.553 2.070; O -0.911 1.769 0.033; H -1.604 2.173 -0.485"}}], "run_times": ["ωB97X-D3(BJ) relaxations of a neutral species, with its vibrations, and its single points in four functionals and with spin–orbit coupling, and its ions at that structure, its Hartree–Fock orbitals and its dipole in small fields, in PySCF, 5 runs (1 to 7 atoms): 20 to 570 s each on 4 vCPUs (AMD EPYC).", "CCSD(T) in a quadruple-zeta basis, in PySCF, 17 runs (5 to 7 atoms): 87 to 2,929 s each on 16 vCPUs (AMD EPYC, Intel Xeon).", "search over the ions' shapes, conformers and spins, with the learned potential OrbMol-v2, 3 runs (5 to 7 atoms): 25 to 43 s each on 4 vCPUs (AMD EPYC).", "ωB97X-D3(BJ) relaxations of a cation, with its vibrations, and its single points in four functionals and with spin–orbit coupling, in PySCF, 5 runs (1 to 7 atoms): 14 to 976 s each on 4 vCPUs (AMD EPYC, Intel Xeon).", "ωB97X-D3(BJ) relaxations of an anion, with its vibrations, and its single points in four functionals and with spin–orbit coupling, in PySCF, 5 runs (1 to 7 atoms): 13 to 1,589 s each on 4 vCPUs (AMD EPYC).", "CCSD(T) in a quadruple-zeta basis, in PySCF, 6 runs (1 to 2 atoms): 6 to 10 s each on 4 vCPUs (AMD EPYC)."]}